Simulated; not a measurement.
{"formula": "Sr2YMg9", "space_group": "R-3m", "property": "orbital make-up of the electronic states", "method": {"name": "r²SCAN, with Löwdin's projections of the states", "program": "our DFT code", "known_error": "In our tests on 61 crystals, our DFT code and VASP agreed within 0.05 eV on a centre and 1 point on a share nine times in ten, but another choice of orbitals often changes a share by 10 to 60% of itself, and typically moves a centre by 0.1 eV, or by 0.3 for an early metal's d and 0.7 for a metal's p."}, "notes": ["Our DFT code projects the states on free atoms' orbitals, made orthogonal by Löwdin's method, and our own script averages over energy, so counts and shares are approximate.", "A shell's centre is the mean energy of the middle 80% of its filled states, over all its element's atoms, and its marks are the means around their 10% and 90% points. Its count includes its share of the bonds, so a formally empty shell has one too.", "Energies are from the Fermi level, and states are counted down to −17 eV. A shell may have gaps between its marks, so its centre is a mean and needn't be a level. Weight in a distant band can pull a mark far out, and the centre too.", "Densities of states are of both spins, and are converged to about 5%, except beside narrow peaks and in dips. Those at the Fermi level are averaged over about 0.1 eV, so beside a steep edge they take in its tail.", "The empty d shell of Sr is projected on for the shares, and not for the counts.", "The d shells of Sr and Y are wide enough to take in part of the neighbours' states, so their weight in the filled states and at the Fermi level can be too high."], "caution": "Some of these results are doubtful; see the notes after them.", "values": {"filled_shells": {"Y 4d": {"electrons_per_atom": 2.4, "centre_eV": -1.03, "lower_mark_eV": -3.2, "upper_mark_eV": -0.1}}, "states_at_the_fermi_level_per_eV_per_atom": 0.65, "mean_states_per_eV_per_atom_in_ranges_from_the_fermi_level": {"−1.5 to 0 eV": 0.57, "−0.3 to 0 eV": 0.69, "0 to 0.3 eV": 0.55, "0 to 1.5 eV": 0.54}, "shares_at_the_fermi_level_percent": {"Sr 4d": 27, "Y 4d": 22, "the rest": 51}, "states_at_the_fermi_level_per_eV_per_atom_of_its_element": {"Sr 4d": 1.04, "Y 4d": 1.68}}, "structure": {"cell": {"a": 6.229, "c": 29.966}, "sites": [["Sr", "6c", 0, 0, 0.1402], ["Y", "3a", 0, 0, 0], ["Mg", "3b", 0, 0, 0.5], ["Mg", "6c", 0, 0, 0.3336], ["Mg", "18h", 0.166, 0.834, 0.2531]], "relaxed_in": "r²SCAN", "starting_structure": "a calculated one from the Alexandria database"}, "ground_state": {"method": "r²SCAN", "program": "our DFT code", "energy_above_hull_meV_per_atom": 50, "magnetic_order": "none"}, "notes_on_the_results": {"notes": ["Within 1.5 eV of the Fermi level the density of states, per eV and atom and averaged over about 0.1 eV, is highest (0.83) at +0.70 eV. It stays above half of that from −1.33 to +0.93 eV. Within 1.5 eV of the Fermi level it is lowest (0.32) at the lower end of that range.", "The rest of the states lies in shells that aren't named, such as most elements' outer s, or in no orbital, as between the atoms. At the Fermi level it is so large that the named shells are a poor description. Most metals' empty p shells aren't projected on, so their neighbours' counts and shares take in part of that weight."]}, "run_times": {"this_property": ["Our DFT code, r²SCAN single point with density of states, 2 runs (12 atoms, 7×7×7 k-mesh, 13×13×13 k-mesh for the density of states): 32 to 34 s each on 16 vCPUs (AMD EPYC).", "Of these, the runs added for the analysis of the shells (methods run: r²SCAN) used 8.5 vCPU-minutes.", "Of these, the runs added for the analysis of the Fermi level (methods run: r²SCAN) used 9.1 vCPU-minutes.", "A calculation may also rest on runs that weren't added for it."]}}